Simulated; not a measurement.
{"formula": "AgAlCr4Te8", "space_group": "F-43m", "property": "dielectric response", "method": {"name": "PBEsol+U (U = 2.8 eV on Cr) perturbation theory, at 0 K", "program": "dft", "known_error": "In our tests of PBEsol on magnetic insulators, nearly all with a U, the electronic permittivity was typically 17% above the measured one (17 crystals, whose mean errors ran from 5 to 40%), and the static one typically 15% off, mostly too high, and at worst by about 43% (19, many measured at room temperature)."}, "notes": ["The values leave out spin–orbit coupling.", "The remaining notes are on the crystal's structure and ground state.", "r²SCAN+rVV10 can choose the wrong magnetic order, or give one to a crystal that really has none."], "caution": "The crystal's structure or ground state is in some doubt; see the notes after the results.", "structure": {"cell": {"a": 11.445}, "sites": [["Ag", "4a", 0, 0, 0], ["Al", "4c", 0.25, 0.25, 0.25], ["Cr", "16e", 0.6279, 0.6279, 0.6279], ["Te", "16e", 0.3837, 0.3837, 0.3837], ["Te", "16e", 0.8629, 0.8629, 0.8629]], "relaxed_in": "r²SCAN+rVV10", "starting_structure": "a calculated one, made by putting other elements into a structure from the Materials Project or the Crystallography Open Database and relaxing it with the learned potential PET-OMat"}, "values": {"static_permittivity": null, "electronic_permittivity": null, "ionic_permittivity": null, "refractive_index": null, "principal_refractive_indices": null, "birefringence": null, "reflectance_below_the_gap": null, "electronic_polarisability_Å3_per_formula_unit": null, "static_permittivity_tensor": null, "electronic_permittivity_tensor": null, "born_charges_e": null, "infrared_active_frequencies_cm-1": null, "permittivity_that_each_adds": null, "other_optical_frequencies_cm-1": null, "highest_polar_longitudinal_frequency_cm-1": null}, "ground_state": {"method": "r²SCAN+rVV10", "program": "dft", "energy_above_hull_meV_per_atom": 0, "magnetic_order": "ferromagnetic", "kind_of_order_is_decided_in_this_method": false}, "notes_on_the_results": {"notes": ["No permittivity is given. In r²SCAN+rVV10 the gap is under 0.3 eV, so the crystal was relaxed again in PBEsol+U, with a U of 2.8 eV on Cr. These results are for that crystal, and the structure that is given is the one from which it began. The new cell is the same size. In PBEsol+U the crystal has no gap, so it screens a steady field completely.", "The remaining notes are on the crystal's structure and ground state.", "The magnetic order is undecided, since the lowest states are too close to rank with confidence.", "The gap depends on the order: in r²SCAN+rVV10 and on the same k-points, another state, with opposed spins and no net moment, has a gap that is 0.45 eV wider.", "Calculated moments can open a gap as narrow as this crystal's in one that is really a metal, as r²SCAN's do in TaSe₂, though a real gap may also be wider."]}, "run_times": {"this_property": ["r²SCAN+U+rVV10 single point, 14 runs (14 atoms, spin-polarised): from 11 s (16 k-points, light settings) to 39 s (3×3×3 k-mesh) on 4 vCPUs (AMD EPYC), summing to 6.0 min.", "r²SCAN+U+rVV10 search for the lowest filling of the orbitals, 2 runs (14 atoms, 2×2×2 k-mesh, spin-polarised, light settings): 21 to 22 s each on 4 vCPUs (AMD EPYC).", "r²SCAN+U+rVV10 relaxation (14 atoms, 4×4×4 k-mesh, spin-polarised, 5 steps): 19 s on 16 vCPUs (AMD EPYC).", "PBEsol+U single point, 13 runs (14 atoms, spin-polarised): from 6 s (16 k-points, light settings) to 30 s (3×3×3 k-mesh) on 4 vCPUs (AMD EPYC), summing to 4.0 min.", "PBEsol+U search for the lowest filling of the orbitals, 2 runs (14 atoms, 2×2×2 k-mesh, spin-polarised, light settings): 5 to 88 s each on 4 vCPUs (AMD EPYC).", "PBEsol+U relaxation (14 atoms, 5×5×5 k-mesh, spin-polarised, 4 steps): 17 s on 16 vCPUs (AMD EPYC).", "PBEsol+U single point with band energies, 2 runs (14 atoms, 6×6×6 k-mesh, spin-polarised): 23 s (bands at 29 k-points) and 48 s (bands at 97 k-points) on 16 vCPUs (AMD EPYC).", "PBEsol+U single point with band energies (14 atoms, 6×6×6 k-mesh, bands at 13 k-points, spin-polarised): 41 s on 4 vCPUs (AMD EPYC).", "Together these used 80 vCPU-minutes."]}}